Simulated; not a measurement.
{"reaction": "HfH3 → HfH2 + H", "what": "Loss of H from hafnium trihydride as a radical, in the gas", "about": "Each species is calculated as one uncharged molecule in vacuum, in its lowest form found, whatever its form in a real solid, liquid or vapour. Molecules are chosen to fill series, and some have never been made.", "series": ["Loss of H from MH3 as a radical, in the gas", "Loss of X from HfX3 as a radical, in the gas", "Loss of H from HfHₙ as a radical, in the gas"], "method": {"program": "The DFT code, in Gaussian basis sets, with all electrons and scalar relativity (X2C).", "structures": "Shapes, conformers and spins were searched with the learned potential OrbMol-v2. The lowest few of each spin were then relaxed in PBE0-D3(BJ), which also gave the harmonic vibrations. That used x2c-TZVPPall on C and H, and the energies' basis on other atoms.", "energies": "Single points on those structures, each with a search for lower electronic states, in x2c-TZVPPall (quadruple zeta from K on) with added diffuse functions, and with no counterpoise correction. Open shells are unrestricted, and so is a singlet where that lowers it. Each species has the spin that is lowest in ωB97M-V, which is the main method. ωB97M(2) is a double hybrid. Its second-order term can fail badly for a partly filled d shell, above all in the first row.", "CCSD(T)": "On restricted Hartree–Fock orbitals, in x2c-TZVPPall, plus MP2's change on going to x2c-QZVPPall with added diffuse functions. Hf to Hg instead have cc-pwCVTZ-PP and cc-pwCVQZ-PP, with core potentials. The valence is correlated, with any shells just under it, and the rest is frozen. It isn't extrapolated to a complete basis.", "thermal_terms": "An ideal gas at 1 bar, of rigid rotors with PBE0-D3(BJ)'s unscaled harmonic vibrations. The entropy of modes under about 100 cm⁻¹ is damped by Grimme's formula. Only one conformer counts, so entropies and free energies of floppy molecules are rough. All the methods share these terms, and the spin–orbit shift.", "charges_and_bond_orders": "Intrinsic charges and spin populations come from the DFT code's own form of intrinsic atomic orbitals, and bond orders are Wiberg–Mayer indices in similar orbitals.", "spin_orbit_coupling": "Its shift is that of self-consistent two-component PBE0, in a triple-zeta basis with spin–orbit core potentials on heavy atoms. A light degenerate radical has its first-order lowering instead, and a free F, Cl or Br atom has its hydride's shift plus that lowering (an atom's from the DFT code's built-in PBE atom)."}, "check_against_measurements": "This reaction counts as unchecked, as the check had too few cases like it. On 30 measured transition metals' bond enthalpies (nearly all to F, Cl or methyl, and none of them to Zr or Hf), ωB97M-V is off by a mean of 18 kJ/mol (4.8%), and passes the marks that were set beforehand.", "check_of_the_search": "Of 139 random reactions that were searched again, with 2.5 times the effort and other random starts, 0 of 263 species and 2 of 32 saddles came out over 4 kJ/mol lower. The largest fall in a barrier was 41 kJ/mol (13%). The reaction enthalpies moved by a mean of 0.1 kJ/mol (0.04%). That leaves out 1 whose repeat hadn't ended.", "doubts": ["Some of these results are doubtful; see the notes after them."], "products_less_reactants": {"enthalpy_at_298_K_kJ_per_mol": {"ωB97M-V": 310.1, "PBE0-D3(BJ)": 307.1, "r²SCAN-D4": 314.1, "ωB97M(2)": 315.2, "CCSD(T)": 301.5}, "agreement": "The 5 values agree on its sign. They span 14 kJ/mol, or 4% of ωB97M-V's.", "its_parts_kJ_per_mol": {"ωB97M-V electronic energy": 327.1, "spin–orbit shift": -6.0, "PBE0-D3(BJ) zero-point energy": -15.3, "heating to 298 K": 4.3}, "PBE0-D3(BJ)_entropy_at_298_K_J_per_mol_K": 100, "ωB97M-V_Gibbs_energy_at_1_bar_kJ_per_mol": {"298 K": 280, "500 K": 260, "700 K": 239}, "D3(BJ)_dispersion's_part_of_PBE0's_value_kJ_per_mol": 0.9}, "the_broken_bond_in_PBE0-D3(BJ)": {"ligand": "H", "distances_Å": {"Hf–H": 1.845}, "bond_order": 0.86, "relaxed_force_constant_N_per_m": 165, "ligand's_intrinsic_charge_e": -0.36, "ligand's_Bader_charge_e": -0.58, "electronic_energy_to_part_the_unrelaxed_fragments_kJ_per_mol": 325, "their_relaxation_afterwards_kJ_per_mol": {"the rest": -2, "the ligand": 0}}, "ceilings_on_the_rate": {"method": "A rough ceiling, as no path was searched: the equilibrium constant, times the rate at which the two products would rejoin if every collision of hard spheres 5 Å across did so, and at most kT/h. A barrier to rejoining, a change of spin or the need to line up makes the real rate lower, perhaps by powers of ten. It's the forward rate alone, in the high-pressure limit, so a small molecule at a reactor's pressure can be far slower, and a surface far faster. The rates aren't checked against measurements, and an error of 10 kJ/mol changes one 8-fold at 300 °C. The methods share their entropies, whose error can be tenfold too, and isn't in the spread.", "200 °C": {"log10_of_the_rate_per_s": {"ωB97M-V": -18.4, "PBE0-D3(BJ)": -18.0, "r²SCAN-D4": -18.8, "ωB97M(2)": -18.9, "CCSD(T)": -17.4}, "spread_across_methods_in_powers_of_ten": 1.5, "in_ωB97M-V": {"set_by": "the products' parting", "ΔH_kJ_per_mol": 311, "log10_of_the_prefactor_of_exp(−ΔH/RT)_per_s": 16.0}}, "300 °C": {"log10_of_the_rate_per_s": {"ωB97M-V": -12.4, "PBE0-D3(BJ)": -12.1, "r²SCAN-D4": -12.8, "ωB97M(2)": -12.9, "CCSD(T)": -11.6}, "spread_across_methods_in_powers_of_ten": 1.2, "in_ωB97M-V": {"set_by": "the products' parting", "ΔH_kJ_per_mol": 312, "log10_of_the_prefactor_of_exp(−ΔH/RT)_per_s": 16.0}}, "400 °C": {"log10_of_the_rate_per_s": {"ωB97M-V": -8.2, "PBE0-D3(BJ)": -8.0, "r²SCAN-D4": -8.5, "ωB97M(2)": -8.6, "CCSD(T)": -7.6}, "spread_across_methods_in_powers_of_ten": 1.1, "in_ωB97M-V": {"set_by": "the products' parting", "ΔH_kJ_per_mol": 312, "log10_of_the_prefactor_of_exp(−ΔH/RT)_per_s": 16.0}}}, "species": [{"species": "HfH3", "name": "hafnium trihydride", "formula": "H3Hf", "spin": "doublet", "⟨S²⟩_in_ωB97M-V": 0.751, "starts_relaxed": {"by the learned potential": 16, "by DFT, until clearly higher": 5}, "in_PBE0-D3(BJ)": {"bonds_to_the_centre": [{"ligand": "H", "count": 3, "distances_Å": {"Hf–H": 1.845}, "bond_order": 0.86, "relaxed_force_constant_N_per_m": 165, "ligand's_intrinsic_charge_e": -0.36}], "angles_degrees": {"H–Hf–H": [119]}, "centre's_charge_e": {"intrinsic": 1.09, "Bader": 1.76}, "centre's_intrinsic_spin_population": 1.03, "dipole_moment_D": 0.67, "highest_filled_level_eV": -5.43, "orbital_gap_eV": 3.48, "zero_point_energy_kJ_per_mol": 39.3, "entropy_at_298_K_J_per_mol_K": 249, "strongest_harmonic_infrared_bands_[cm⁻¹,km/mol]": [[179, 111], [663, 86], [1674, 1036], [1714, 15]], "atoms_Å": "Hf 0.000 0.000 0.000; H 0.487 -1.776 -0.111; H -1.581 0.531 -0.787; H 1.320 1.261 0.262"}}, {"species": "HfH2", "name": "hafnium dihydride", "formula": "H2Hf", "spin": "singlet", "⟨S²⟩_in_ωB97M-V": 0.365, "spins_tried": ["singlet", "triplet"], "electronic_energies_of_other_low_spins_over_this_one_kJ_per_mol": {"triplet": {"ωB97M-V": 29.1, "PBE0-D3(BJ)": 13.6, "r²SCAN-D4": 10.4, "ωB97M(2)": 20.9}}, "starts_relaxed": {"by the learned potential": 18, "by DFT, until clearly higher": 7}, "in_PBE0-D3(BJ)": {"bonds_to_the_centre": [{"ligand": "H", "count": 2, "distances_Å": {"Hf–H": 1.829}, "bond_order": 0.87, "relaxed_force_constant_N_per_m": 167, "ligand's_intrinsic_charge_e": -0.35}], "angles_degrees": {"H–Hf–H": [125]}, "centre's_charge_e": {"intrinsic": 0.69, "Bader": 1.15}, "centre's_intrinsic_spin_population": 0.0, "dipole_moment_D": 1.27, "highest_filled_level_eV": -5.22, "orbital_gap_eV": 3.39, "zero_point_energy_kJ_per_mol": 23.9, "entropy_at_298_K_J_per_mol_K": 235, "strongest_harmonic_infrared_bands_[cm⁻¹,km/mol]": [[621, 1], [1677, 501], [1702, 104]], "atoms_Å": "Hf 0.000 0.000 0.000; H 1.731 0.582 0.111; H -1.320 0.810 -0.973"}}, {"species": "H", "name": "hydrogen atom", "formula": "H", "smiles": "[H]", "spin": "doublet", "⟨S²⟩_in_ωB97M-V": 0.75}], "notes_on_the_results": {"doubts": ["In ωB97M-V, HfH2 is a mixture of spins (⟨S²⟩ is 0.37, against 0.00 for a pure singlet), and its energy isn't corrected for that."]}, "run_times": ["search over shapes, conformers and spins, with the learned potential OrbMol-v2, 2 runs (3 to 4 atoms): 12 to 13 s each on 4 vCPUs (AMD EPYC).", "PBE0-D3(BJ) relaxations and vibrations, in the DFT code, 3 runs (1 to 4 atoms): 4 to 500 s each on 4 vCPUs (AMD EPYC, Intel Xeon).", "single points in four functionals, with PBE0's charges and bond orders, in the DFT code, 4 runs (1 to 4 atoms): 7 to 138 s each on 4 vCPUs (AMD EPYC, Intel Xeon).", "PBE0 single points without and with spin–orbit coupling, in the DFT code, 3 runs (1 to 4 atoms): 3 to 27 s each on 4 vCPUs (AMD EPYC).", "CCSD(T) in a triple-zeta basis, and MP2 in a quadruple-zeta one, in the DFT code (4 atoms): 29 s on 8 vCPUs (AMD EPYC).", "CCSD(T) in a triple-zeta basis, and MP2 in a quadruple-zeta one, in the DFT code, 2 runs (1 to 3 atoms): 2 to 14 s each on 4 vCPUs (AMD EPYC).", "PBE0-D3(BJ) single points of the two unrelaxed fragments, in the DFT code (3 atoms): 28 s on 4 vCPUs (AMD EPYC)."]}